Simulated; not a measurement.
{"formula": "La2Ag6In", "space_group": "P-3m1", "property": "optical response and colour of a metal", "method": {"name": "r²SCAN", "program": "dft", "known_error": "In our tests on 21 metals, its reflectance near 633 nm missed the measured one by 4 percentage points in the median, but by 19 to 28 in copper, TiN and AuAl₂, and in an earlier test by 38 in VN."}, "notes": ["The spectrum is that of independent particles, without local fields or spin–orbit coupling. The free electrons' damping isn't calculated, but taken as 0.1 eV. The transitions between bands are smeared by 0.1 eV, and their lifetimes, which would smooth peaks and dips, are left out.", "A reflectance is a flat surface's at normal incidence, and the colour is that of its mirror reflection in daylight. They and ε are means over polarisations. The film is free-standing and has that mean ε, and the sunlight is AM1.5G. The sphere is far smaller than the wavelength, and a value for a range is a mean over photon energy.", "r²SCAN puts the filled d bands of Ag too high, so any transitions from them begin too low, in a true metal by some tenths of an eV. r²SCAN misplaces the f levels of La, so the transitions from or to them are unreliable.", "The lowest plasmon is taken as the first energy at which ε₁ rises through zero with an ε₂ under 2, or under 5 if that zero is sharp. The strongest peak of energy loss can lie far higher. Over 8 eV ε₁ often grazes zero, so the plasmon can be many eV wide, and another zero could have counted. Its energy hasn't been tested against measurement."], "values": {"unscreened_plasma_energy_of_free_electrons_eV": 3.84, "least_unscreened_plasma_energy_over_polarisations_eV": 3.66, "polarisation_of_plasmon_and_onset": "along c", "lowest_plasmon_eV": 9.66, "interband_onset_eV": null, "reflectance_percent": {"450 nm": 52, "550 nm": 62, "633 nm": 68, "650 nm": 69}, "permittivity_at_633_nm": {"ε1": -11, "ε2": 14}, "interband_ε2": {"0.5 eV": 82, "0.75 eV": 53, "1 eV": 34, "1.25 eV": 28, "1.5 eV": 25, "2 eV": 13, "3 eV": 6.5, "5 eV": 6.7}, "plasmonic_quality_−ε1/ε2_at_633_nm": 0.83, "colour_CIELAB": {"L*": 83, "a*": 0, "b*": 9, "C*": 9}, "sunlight_absorbed_by_an_opaque_piece_percent": 34, "daylight_through_a_10_nm_film_percent": 35, "width_of_hyperbolic_range_eV": 0.0, "absorption_of_a_small_sphere_in_water_um2_per_um3": {"400 to 700 nm": 29, "700 to 1350 nm": 4.6}, "mean_interband_ε2_from_800_to_2500_nm": 41}, "structure": {"cell": {"a": 6.161, "c": 6.209}, "sites": [["La", "2d", "1/3", "2/3", 0.1563], ["Ag", "6i", 0.181, 0.819, 0.6629], ["In", "1a", 0, 0, 0]], "relaxed_in": "r²SCAN", "starting_structure": "a calculated one from the Alexandria database"}, "ground_state": {"method": "r²SCAN", "program": "dft", "energy_above_hull_meV_per_atom": 55, "magnetic_order": "none"}, "notes_on_the_results": {"notes": ["The free electrons' plasma energy is 3.84 eV (3.7 across c and 4.2 along c). The plasmon is given for light polarised along c, where the crystal conducts best. That polarisation's ε₁ first rises through zero at 3.51 eV, but with an ε₂ of 5.5 that is too damped to count as a plasmon. The lowest zero that is sharp, or has little loss, is the plasmon at 9.66 eV.", "Up to 8 eV, the mean ε₂ of the transitions between bands has a local peak of 7.7 at 4.8 eV. For light polarised along c, the ε₂ of the transitions between bands is already over 1 at 0.3 eV, the lowest energy that is looked at, so no onset is given. A clear window, in which it stays under 1 just above the plasmon, is looked for only where the plasmon lies under 5 eV.", "At 633 nm, depending on the polarisation, it reflects 69% across c and 66% along c, a contrast of 4 points by the unrounded values.", "The absorption of a small sphere of it in water has no strong, clear peak between 0.5 and 5 eV, but rises to 74 μm² per μm³ by 5 eV. The sphere's plasmon needs ε₁ near −3.5 and a small ε₂.", "From 3.51 eV to 4.14 eV, ε₁ is negative for one polarisation and positive for another, and that is the widest of several such stretches. But to count as hyperbolic it has to be larger in size than ε₂ in both, and no such range is 0.05 eV wide. Within that stretch it comes nearest at 3.64 eV, where ε is −1.0 + 6.6i across c and 0.50 + 5.9i along c."]}, "run_times": {"this_property": ["r²SCAN single point with independent-particle optics (9 atoms, 336 k-points, 160 bands, k·p interpolation between the k-points): 1.7 min on 4 vCPUs (AMD EPYC)."]}}